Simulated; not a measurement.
{"formula": "CsTlGa2Cl8", "space_group": "R-3", "property": "relaxed structure and formation energy", "method": {"name": "r²SCAN+rVV10", "program": "our DFT code"}, "notes": ["A learned potential took the relaxation's first steps, and DFT finished it. No distortion of lower symmetry was looked for, except any that an order of spins or orbitals brings, so the crystal may be unstable against one.", "The values with spin–orbit coupling rest on a further run, with no atom moved. All the others leave it out. In our tests on six compounds, our DFT code and VASP differed by 0.01 eV per atom on average in the coupling's effect on the formation energy.", "The hull is built from a list of measured and predicted phases of these elements, in the same method. Most of those were relaxed by a learned potential and then loosely by DFT, which in a few left the potential's cell as it was.", "Without spin–orbit coupling, which lowers free atoms of Tl, Pb, Bi and Po, the cohesive energy is too high.", "A label such as Cl1 counts that element's sites, in the structure's order.", "The formation energy is relative to bcc Cs, hcp Tl, α-Ga and Cl₂ molecules.", "Our list of phases has no other structure of this formula, so none was compared.", "Without spin–orbit coupling, the gap in r²SCAN+rVV10 of a halide of Tl or Pb is typically about 10% too narrow.", "With spin–orbit coupling a gap in r²SCAN+rVV10 is usually too narrow, so it needn't be nearer the real one than the gap without."], "values": {"formation_energy_eV_per_atom": -1.619, "energy_above_hull_meV_per_atom": 7, "cohesive_energy_eV_per_atom": 3.26, "band_gap_eV": 4.66, "gap_is_direct": false, "least_direct_gap_eV": 4.72, "density_g_per_cm3": 3.47, "volume_Å3_per_atom": 30.29, "magnetic_order": "none", "formation_energy_with_spin_orbit_eV_per_atom": -1.603, "band_gap_with_spin_orbit_eV": 4.51, "least_direct_gap_with_spin_orbit_eV": 4.56, "dimensions_of_bonding": 3, "is_polar": false, "nearest_neighbours_Å": {"Ga–Cl": 2.18, "Tl–Cl": 3.21, "Cs–Cl": 3.54}, "neighbours": {"Cs": "12 Cl (6 at 3.54 and 6 at 3.88 Å) [CsCl₁₂ cuboctahedron]", "Tl": "6 Cl at 3.21 Å [TlCl₆ octahedron]", "Ga": "4 Cl at 2.18 Å [GaCl₄ tetrahedron]", "Cl1": "1 Ga at 2.18 Å and 3 Cs at 3.88 Å", "Cl2": "1 Ga at 2.18 Å, 1 Tl at 3.21 Å and 1 Cs at 3.54 Å"}, "lowest_mixture_of_other_formulas": [{"formula": "CsGaCl4", "space_group": "Pnma", "share_of_atoms": 0.5, "formation_energy_eV_per_atom": -1.846, "structure_is_from": "the Materials Project"}, {"formula": "TlGaCl4", "space_group": "Pnma", "share_of_atoms": 0.5, "formation_energy_eV_per_atom": -1.405, "structure_is_from": "the Materials Project"}], "energy_above_that_mixture_meV_per_atom": 7}, "structure": {"cell": {"a": 6.714, "c": 27.928}, "sites": [["Cs", "3a", 0, 0, 0], ["Tl", "3b", 0, 0, 0.5], ["Ga", "6c", 0, 0, 0.2564], ["Cl", "6c", 0, 0, 0.3345], ["Cl", "18f", -0.0005, 0.399, 0.4367]], "relaxed_in": "r²SCAN+rVV10", "before_relaxation": {"source": "a calculated one from the Alexandria database", "space_group": "R-3", "cell": {"a": 6.927, "c": 30.039}, "sites": [["Cs", "3a", 0, 0, 0], ["Tl", "3b", 0, 0, 0.5], ["Ga", "6c", 0, 0, 0.2549], ["Cl", "6c", 0, 0, 0.328], ["Cl", "18f", 0.0099, 0.3942, 0.4359]]}}, "notes_on_the_results": {"notes": ["Through its 6 Cl, Tl shares corners with 6 Ga. Through its 4 Cl, Ga shares corners with 3 Tl. That count leaves out Cs.", "No moments survive from a start with parallel spins.", "The band gap is indirect, from a point near k = (0.15, 0.11, 0.26) to the zone-boundary point k = (0, 0, 1.5). The least direct gap lies at the zone-boundary point k = (0, 0, 1.5). Here k is in the reciprocal axes of the conventional cell."], "on_the_method": {"known_error": "On compounds with a large volume per atom in our tests, it missed measured formation enthalpies by 0.06 eV per atom and volumes by 1.7% on average. Its competing phases and elements may have used any of our builds. Put on one zero, their energies agreed within 0.13 meV per atom in nine of ten, but about one magnetic run in fifty ended in another state."}}, "run_times": {"relaxation_and_ground_state": ["The learned potential PET-MAD, first guess at the structure, which DFT may not use (12 atoms): 11 s on 4 vCPUs (AMD EPYC).", "Our DFT code, r²SCAN+rVV10 single point, 2 runs (12 atoms): 6 s (25 k-points) and 23 s (32 k-points, spin-polarised) on 4 vCPUs (Intel Xeon).", "Our DFT code, r²SCAN+rVV10 relaxation, 2 runs (12 atoms): 9 s (108 k-points, 2 steps) and 17 s (32 k-points, 8 steps) on 16 vCPUs (Intel Xeon).", "Our DFT code, r²SCAN+rVV10 single point with band energies (12 atoms, 32 k-points, bands at 52 k-points): 10 s on 16 vCPUs (Intel Xeon).", "Our DFT code, r²SCAN+rVV10 single point with band energies, 2 runs (12 atoms, 32 k-points): 11 s (bands at 15 k-points) and 20 s (bands at 18 k-points) on 4 vCPUs (Intel Xeon).", "Our DFT code, r²SCAN+rVV10+SOC single point with band energies, 2 runs (12 atoms, 25 k-points): 12 s (bands at 11 k-points) and 12 s (with a search for the band edges over many further k-points) on 16 vCPUs (Intel Xeon).", "Together these used 21 vCPU-minutes."]}}